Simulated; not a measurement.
{"formula": "RhPtCu3", "space_group": "C2/m", "property": "magnetic ground state among collinear orders", "method": {"name": "r²SCAN", "program": "dft", "known_error": "On metals with no moment on V to Ni or in an f shell in our tests, it told rightly whether a magnet has a net moment or is an antiferromagnet in 4 of 7, gave moments to 7 of 18 that have no magnetic order, and made weak magnets' moments several times too large. Its competing phases and elements may have used any of our builds. Put on one zero, their energies agreed within 0.13 meV per atom in nine of ten, but about one magnetic run in fifty ended in another state."}, "notes": ["The moments are spins alone, and a site's is that within a sphere whose radius is about 0.4 of its atom's shortest bond.", "The values with spin–orbit coupling rest on a further run, with no atom moved and the spins started along c. All the others leave it out."], "caution": "Some of these results are doubtful; see the notes after them.", "structure": {"cell": {"a": 13.583, "b": 2.681, "c": 7.307, "beta": 104.59}, "sites": [["Rh", "4i", 0.0963, 0, 0.0437], ["Pt", "4i", 0.3013, 0, 0.6569], ["Cu", "4i", 0.0971, 0, 0.5526], ["Cu", "4i", 0.3031, 0, 0.1476], ["Cu", "4i", 0.4984, 0, 0.2621]], "relaxed_in": "r²SCAN", "starting_structure": "a calculated one from the Alexandria database"}, "values": {"magnetic_order": "ferromagnetic", "kind_of_order_is_decided_in_this_method": false, "net_moment_μB_per_formula_unit": 0.24, "magnetisation_T": 0.044, "site_moments_μB": {"Rh": 0.21}, "spin_polarisation_at_fermi_level_percent": -12, "with_spin_orbit": {"sizes_of_spin_moments_μB": {"Rh": 0.16}, "net_spin_moment_μB_per_formula_unit": 0.19}, "without_it_on_the_same_k_points": {"sizes_of_spin_moments_μB": {"Rh": 0.19}, "net_spin_moment_μB_per_formula_unit": 0.22}, "list_of_orders": [{"order": "spins opposed in all of the Rh–Rh pairs at 4.58 Å", "energy_meV_per_magnetic_atom": -0.4}, {"order": "parallel spins", "energy_meV_per_magnetic_atom": 0}, {"order": "no moments", "energy_meV_per_magnetic_atom": 0.5}]}, "ground_state": {"method": "r²SCAN", "program": "dft", "energy_above_hull_meV_per_atom": 76}, "notes_on_the_results": {"notes": ["By their coarse meshes of k-points, the list's energies can be several meV off.", "The polarisation is averaged over about 0.1 eV, and is negative since it favours the minority spin.", "The magnetic order is undecided, since the lowest states are too close to rank with confidence. The values are for one of them. DFT often gives a metal weak moments that the real one lacks, so this one's may not be real.", "No state is clearly lower than this one, of those found from 13 collinear starts. The list's distances and energies, per Rh, are from rougher runs with fewer k-points, on the structure relaxed from parallel spins. With the full k-points, and relaxed only where that promised a gain, the best other state lies 0.4 meV per Rh higher. One rougher run, whose opposed spins are slight within the atomic spheres, ended 0.3 meV per Rh below parallel spins, and isn't counted among the other states."]}}